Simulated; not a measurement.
{"formula": "Ac(NO3)2Br", "space_group": "C2/c", "property": "refractive index and optical absorption", "method": {"name": "r²SCAN by independent particles, moved to HSE06's gap, without excitons, local fields, phonons or spin–orbit coupling", "program": "dft", "known_error": "In our tests on 54 crystals with direct gaps over 1.2 eV, it missed the refractive index measured below the gap by 3% on average, while Abbe numbers were about a quarter too high, and absorption near the edge was often only half the measured."}, "notes": ["Coordinates of k are in the reciprocal axes of the conventional cell.", "The remaining notes are on the crystal's structure and ground state.", "The gap in r²SCAN is typically 20 to 30% too narrow, by our tests.", "With spin–orbit coupling a gap in r²SCAN is usually too narrow, so it needn't be nearer the real one than the gap without."], "caution": "Some of these results are doubtful; see the notes after them.", "structure": {"cell": {"a": 6.244, "b": 11.637, "c": 8.845, "beta": 95.24}, "sites": [["Ac", "4e", 0, 0.0899, 0.25], ["N", "8f", 0.2467, 0.3692, 0.3476], ["Br", "4e", 0, 0.6286, 0.25], ["O", "8f", 0.1323, 0.2904, 0.3843], ["O", "8f", 0.1538, 0.0667, 0.5508], ["O", "8f", 0.2287, 0.1077, 0.7871]], "relaxed_in": "r²SCAN", "starting_structure": "a calculated one from the Alexandria database"}, "values": {"refractive_index_at_long_wavelengths": 1.77, "electronic_permittivity": 3.12, "refractive_index_at_589_nm": 1.8, "refractive_index_at_589_nm_by_polarisation": {"along b": 1.78, "at 40° from a": 1.79, "at 35° from c": 1.83}, "birefringence_at_long_wavelengths": 0.044, "birefringence_at_589_nm": 0.049, "abbe_number": 31, "onset_of_direct_absorption_at_1_per_μm_eV": 4.4, "onset_above_band_gap_eV": 0.04, "onset_of_direct_absorption_at_10_per_μm_eV": 4.6, "direct_absorption_at_589_nm_per_μm": 0, "efficiency_of_an_ideal_solar_cell_0.5_μm_thick_by_direct_absorption_percent": 0.0}, "ground_state": {"method": "r²SCAN", "program": "dft", "energy_above_hull_meV_per_atom": 16, "magnetic_order": "none"}, "notes_on_the_results": {"notes": ["Every transition is moved up by 0.99 eV, which makes the least direct gap 4.40 eV, as in HSE06. The band gap in HSE06 is 4.36 eV, and without phonons nothing is absorbed between the two.", "The transition across r²SCAN's least direct gap, at a point near k = (0.33, 1, −0.5), is weak: its Kane energy 2|p|²/m is 0.02 eV, as a mean over polarisations. The first transition at that point whose mean Kane energy is 1 eV or more lies 1.94 eV higher.", "Some polarisation reaches 1 per μm at 4.40 eV, and at 4.53 eV all of them do, a spread of 0.13 eV. The first polarisation lies at 3° from c and the last at 17° from a, 82° apart.", "Up to 11 eV, the mean ε₂, smoothed by 0.1 eV, has peaks of 1.0 at 4.7 eV, 0.82 at 5.5 eV, 4.4 at 6.7 eV and 3.3 at 8.3 eV.", "Spin–orbit coupling, which is left out, narrows the least direct gap by 0.09 eV, and may move the onsets by as much.", "The onsets share the error of HSE06's gap. In our tests on crystals other than halides to which it gave 4 to 6 eV, HSE06 missed 14 measured band gaps by 0.4 eV on average, nearly always too narrow, and 28 edges of absorption by as much, either way."]}, "run_times": {"this_property": ["HSE06 single point with band energies (20 atoms, 18 k-points, bands at 6 k-points): 14 s on 16 vCPUs (AMD EPYC).", "r²SCAN single point with independent-particle optics, 2 runs (20 atoms, 60 k-points): 75 s (1 k-point for the optics, 58 empty bands) and 26 min (90 empty bands, k·p interpolation between the k-points) on 4 vCPUs (Intel Xeon).", "Together these used 1.9 vCPU-hours."]}}